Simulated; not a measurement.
{"formula": "SiC", "space_group": "P3m1", "property": "Seebeck coefficient against doping and temperature", "of": {"carriers": "holes"}, "method": {"name": "Boltzmann equation at a constant relaxation time, on r²SCAN's bands with spin–orbit coupling", "program": "The DFT code and BoltzTraP2 26.3.1", "known_error": "In our only tests with gaps over 1 eV in r²SCAN, on three oxides and TiCoSb, whose gaps reach 2.2 eV, it fell short of all 14 measured coefficients, typically by a third. Our checks add no k-points between the lines that a note describes, so a value can occasionally be off by several times what they show, above all where many bands cross near an edge, as in a supercell."}, "notes": ["Each mass is that of one parabolic band with as many holes and the same conductivity or Seebeck coefficient.", "The values without an axis are for grains of all orientations side by side.", "While one sign of carrier conducts, the coefficient depends on how the relaxation time changes with energy, and not on its length. The second set of values has scattering in proportion to the density of states, which in doped crystals missed measurements by more, nearly always falling short, and sometimes had the wrong sign.", "The highest power factor is sought among the dopings of 10¹⁷ to 10²¹ per cm³ that give the coefficient the carriers' own sign, and leave the Fermi level within 0.5 eV of the gap.", "Doping only moves the Fermi level in the static crystal's bands, which is crude at 10²¹ per cm³. Phonon drag and polarons are left out, and whether the crystal can be so doped or so heated isn't calculated.", "The remaining notes are on the crystal's structure and ground state.", "The gap in r²SCAN is typically 20 to 30% too narrow, by our tests."], "values": {"net_doping_per_cm3": [1e+18, 1e+19, 1e+20, 1e+21], "seebeck_coefficient_microvolt_per_K": {"300 K": [602, 405, 213, 71], "600 K": [695, 497, 301, 130], "900 K": [750, 552, 355, 171]}, "seebeck_coefficient_with_scattering_by_density_of_states_microvolt_per_K": {"300 K": [549, 352, 163, 47], "600 K": [641, 443, 250, 99], "900 K": [700, 502, 307, 135]}, "seebeck_coefficient_by_axis_microvolt_per_K": {"a": {"300 K": [600, 402, 209, 74], "600 K": [693, 495, 300, 131], "900 K": [749, 551, 354, 172]}, "c": {"300 K": [null, null, null, null], "600 K": [null, null, null, null], "900 K": [null, null, null, null]}}, "conductivity_over_relaxation_time_1e18_per_ohm_m_s": {"300 K": [null, null, null, null], "600 K": [null, null, null, null], "900 K": [null, null, null, null]}, "conductivity_over_relaxation_time_by_axis_1e18_per_ohm_m_s": {"a": {"300 K": [0.023, 0.23, 2.3, 20], "600 K": [0.022, 0.22, 2.2, 21], "900 K": [0.021, 0.21, 2.1, 21]}, "c": {"300 K": [null, null, null, null], "600 K": [null, null, null, null], "900 K": [null, null, null, null]}}, "fermi_level_below_the_valence_band_top_eV": {"300 K": [-0.11, -0.05, 0.02, 0.15], "600 K": [-0.28, -0.16, -0.04, 0.14], "900 K": [-0.48, -0.3, -0.11, 0.11]}, "conductivity_mass_in_electron_masses": {"300 K": [null, null, null, null], "600 K": [null, null, null, null], "900 K": [null, null, null, null]}, "seebeck_mass_in_electron_masses": {"300 K": [2.3, 2.3, 2.3, 2.4], "600 K": [2.4, 2.4, 2.4, 2.5], "900 K": [2.4, 2.4, 2.4, 2.5]}, "highest_power_factor_over_relaxation_time_1e10_W_per_m_K2_s": {"300 K": null, "600 K": null, "900 K": null}, "doping_at_that_power_factor_per_cm3": {"300 K": null, "600 K": null, "900 K": null}, "seebeck_coefficient_at_that_power_factor_microvolt_per_K": {"300 K": null, "600 K": null, "900 K": null}, "gap_of_these_bands_eV": 2.17}, "structure": {"cell": {"a": 3.079, "c": 35.243}, "sites": [["Si", "1a", 0, 0, 0], ["Si", "1a", 0, 0, 0.143], ["Si", "1a", 0, 0, 0.3572], ["Si", "1a", 0, 0, 0.5714], ["Si", "1a", 0, 0, 0.7143], ["Si", "1b", "1/3", "2/3", 0.0715], ["Si", "1b", "1/3", "2/3", 0.2857], ["Si", "1b", "1/3", "2/3", 0.4286], ["Si", "1b", "1/3", "2/3", 0.6429], ["Si", "1b", "1/3", "2/3", 0.8572], ["Si", "1c", "2/3", "1/3", 0.2143], ["Si", "1c", "2/3", "1/3", 0.5], ["Si", "1c", "2/3", "1/3", 0.7857], ["Si", "1c", "2/3", "1/3", 0.9286], ["C", "1a", 0, 0, 0.0536], ["C", "1a", 0, 0, 0.1965], ["C", "1a", 0, 0, 0.4109], ["C", "1a", 0, 0, 0.6249], ["C", "1a", 0, 0, 0.7679], ["C", "1b", "1/3", "2/3", 0.1252], ["C", "1b", "1/3", "2/3", 0.3392], ["C", "1b", "1/3", "2/3", 0.4822], ["C", "1b", "1/3", "2/3", 0.6966], ["C", "1b", "1/3", "2/3", 0.9109], ["C", "1c", "2/3", "1/3", 0.2679], ["C", "1c", "2/3", "1/3", 0.5536], ["C", "1c", "2/3", "1/3", 0.8392], ["C", "1c", "2/3", "1/3", 0.9822]], "relaxed_in": "r²SCAN", "starting_structure": "a measured one from the Crystallography Open Database"}, "ground_state": {"method": "r²SCAN", "program": "dft", "energy_above_hull_meV_per_atom": 0, "magnetic_order": "none"}, "notes_on_the_results": {"notes": ["The bands have a gap of 2.17 eV, against a gap of 2.17 eV without spin–orbit coupling.", "The sums count the calculated bands' states within 1.2 eV of the band edges, with BoltzTraP2's limit on the Fermi function's argument (fd._FD_XMAX) set to 60. For the second set, our script finds the mean squared velocity at each energy in bins of 0.005 meV, on up to eight randomly shifted k-meshes.", "BoltzTraP2 interpolated the bands from 390 k-points that symmetry leaves distinct, and misses further points near the edges by about 4 meV. The crystal's lattice planes lie up to 35.2 Å apart, so each k-point near a band edge was put on a line of 16 across the zone, at right angles to those planes. As a check, the sums were repeated with lines of half as many, and with a Fourier series that is smoother from one line to the next, each time with other random shifts. That changes the given tables of Seebeck coefficients and conductivities by 5% or less, with a coefficient's size taken as at least 86 μV/K and at most 500. Any that it changes by over 5%, or doesn't give, is null, as is an axis's coefficient wherever its conductivity is. So is any mass or power factor that rests on one, or itself changes by over 10%, or whose best doping isn't settled."]}, "run_times": {"this_property": ["r²SCAN+SOC single point with band energies, 4 runs (28 atoms, 64 k-points): from 11 s (bands at 3 k-points) to 31 s (bands at 62 k-points) on 16 vCPUs (AMD EPYC), summing to 82 s.", "r²SCAN+SOC single point with band energies, 2 runs (28 atoms, 64 k-points, bands at 162 k-points): 2.5 to 4.0 min each on 16 vCPUs (Intel Xeon).", "BoltzTraP2, band interpolation and Boltzmann transport, 3 runs (28 atoms, 70 bands): from 3.8 min (202 irreducible k-points) to 12 min (390 irreducible k-points) on 4 vCPUs, summing to 21 min.", "Together these used 3.5 vCPU-hours."]}}